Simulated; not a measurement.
{"formula": "Ca2Nb2O7", "space_group": "Fd-3m", "property": "vacancy", "of": {"defect": "Nb vacancy", "charge": 0}, "method": {"name": "r²SCAN supercell, relaxed in a fixed cell", "program": "dft", "known_error": "In 25 pure metals the vacancy's energy was 0.3 eV from the measured one on average and up to 1.1 eV off, and five vacancies other than O's in compounds with a gap were 0.2 to 1.1 eV too low; no alloy or metallic compound was checked, and of magnetic compounds only two oxides, whose O vacancies were 0.3 and 0.9 eV too high."}, "notes": ["Only the neutral defect was calculated, though in a crystal with a gap a charged one may cost less.", "The remaining notes are on the crystal's structure and ground state.", "A real form can lie above another if it is made at high pressure or temperature. DFT can also misrank two forms, as r²SCAN puts rutile above anatase, and hcp Co above bcc.", "The gap in r²SCAN is typically 20 to 30% too narrow, by our tests."], "values": {"formation_energy_with_its_atom_put_in_its_element_eV": null, "element_as": null, "change_of_net_moment_muB": null}, "structure": {"origin_choice": 2, "cell": {"a": 10.435}, "sites": [["Ca", "16c", 0, 0, 0], ["Nb", "16d", 0.5, 0.5, 0.5], ["O", "8a", 0.125, 0.125, 0.125], ["O", "48f", 0.4325, 0.125, 0.125]], "relaxed_in": "r²SCAN", "starting_structure": "a calculated one from the Materials Project"}, "ground_state": {"method": "r²SCAN", "program": "dft", "energy_above_hull_meV_per_atom": 40, "magnetic_order": "none"}, "notes_on_the_results": {"notes": ["Its energy isn't settled. The electrons or holes that it frees crowd the bands of so small a supercell, which can make its energy far too high. In a supercell of 88 atoms that repeats every 10.4 Å, the calculation gave 10.24 eV for the vacancy, against bcc Nb (space group Im-3m). That is after 7.59 eV was taken off, by an estimate, for electrons or holes that crowd the bands. A lone vacancy's energy in this crystal may be very different, so nothing here counts as a value. A learned potential (PET-OMat) gave DFT its first guess. Five further starting structures for DFT had a new bond or two between the vacancy's anions. Those gave no clearly lower form.", "The remaining notes are on the crystal's structure and ground state.", "The crystal lies 40 meV per atom above another structure of this formula, in space group Pna2_1."]}, "run_times": {"this_property": ["The learned potential PET-OMat, relaxations of a supercell with a vacancy (87 atoms, 1 defect position): 94 s on 16 vCPUs (AMD EPYC).", "r²SCAN relaxation in a fixed cell, 13 runs (4 k-points): from 21 s (87 atoms, 6 steps) to 1.8 min (87 atoms, spin-polarised, 12 steps) on 16 vCPUs (AMD EPYC), summing to 11 min.", "r²SCAN single point, 14 runs (87 atoms): from 25 s (4 k-points, spin-polarised) to 89 s (3×3×3 k-mesh) on 16 vCPUs (AMD EPYC), summing to 8.3 min.", "r²SCAN single point, 3 runs: from 3 s (22 atoms, 16 k-points) to 25 s (87 atoms, 4 k-points) on 4 vCPUs (AMD EPYC), summing to 40 s.", "Together these used 5.6 vCPU-hours.", "Its runs, timed or not, include those on the perfect crystal, but not any shared ones behind its element's energy."]}}